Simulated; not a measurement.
{"formula": "RhAs3", "space_group": "Im-3", "property": "relaxed structure and ground state", "method": {"name": "r²SCAN", "program": "dft", "in_general": "The crystal is relaxed with density functional theory in a plane-wave PAW code, using r²SCAN, a meta-GGA functional, with spin. DFT starts from a learned potential's guess (PET-MAD or PET-OMat) where that lies near the starting structure, and from the starting structure too where the guess goes far. A few collinear magnetic orders are tried wherever a moment survives, and the relaxation keeps the starting symmetry unless such an order lowers it. All this is at 0 K, for perfectly ordered crystals, without zero-point energy, spin–orbit coupling, a Hubbard U or long-range dispersion forces."}, "structure": {"cell": {"a": 8.499}, "sites": [["Rh", "8c", 0.25, 0.25, 0.25], ["As", "24g", 0, 0.1457, 0.3485]], "relaxed_in": "r²SCAN", "starting_structure": "a measured one from the Crystallography Open Database", "before_relaxation": {"space_group": "Im-3", "cell": {"a": 8.451}, "sites": [["Rh", "8c", 0.25, 0.25, 0.25], ["As", "24g", 0, 0.1459, 0.3483]]}}, "values": {"volume_Å3_per_atom": 19.19, "density_g_per_cm3": 7.09, "formation_energy_eV_per_atom": -0.493, "cohesive_energy_eV_per_atom": 4.01, "band_gap_eV": 0.0, "magnetic_order": "none"}, "measured": ["Measured at an unlisted temperature: a = 8.451 Å (Acta Chemica Scandinavica A 28, 99, 1974; COD 9015095). The relaxed volume is 1.7% larger. In the measured cell, the relaxed fractional coordinates put every atom within 0.01 Å of its measured place."], "notes_on_the_results": {"notes": ["Relaxed RhAs₃: space group Im-3, 16 atoms in the primitive cell, 19.19 Å³ per atom, 7.09 g/cm³", "Neighbours: Rh has 6 As at 2.45 Å [RhAs₆ octahedron, angles 84 to 96°]. As has 2 Rh at 2.45 Å and 2 As at 2.48 and 2.58 Å.", "Formation energy: −0.493 eV per atom, from fcc Rh (space group Fm-3m) and black As (space group Cmce, not its usual form).", "Magnetism: no moments survive from a start with parallel spins.", "Band gap (r²SCAN): none, or under 0.05 eV, as the valence and conduction bands touch or nearly do. They are at most 0.01 eV apart, and the search goes no further. The density of states at the Fermi level, averaged over about 0.1 eV, is under 0.02 per eV per atom."]}, "run_times": {"this_calculation": ["r²SCAN single point, 4 runs (16 atoms): from 8 s (5×5×5 k-mesh, light settings) to 19 s (5×5×5 k-mesh, spin-polarised, light settings) on 4 vCPUs (AMD EPYC), summing to 56 s.", "r²SCAN relaxation (16 atoms, 5×5×5 k-mesh, 4 steps): 6 s on 16 vCPUs (AMD EPYC).", "r²SCAN single point with band energies, 2 runs (16 atoms, 6×6×6 k-mesh): 12 s (bands at 59 k-points) and 19 s (bands at 151 k-points) on 16 vCPUs (AMD EPYC).", "r²SCAN single point with band energies (16 atoms, 6×6×6 k-mesh, bands at 2 k-points): 15 s on 4 vCPUs (AMD EPYC).", "Together these used 15 vCPU-minutes."]}}